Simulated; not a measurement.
{"formula": "Cd2SeS", "space_group": "P3m1", "property": "point defect", "of": {"defect": "Se on Cd's site", "site": ["Cd", "1b", "1/3", "2/3", 0.4787]}, "method": {"name": "DD-RSH-CAM supercell at one k-point, with the atoms held where r²SCAN+rVV10 left them after a search in PBEsol, and corrected for its size", "program": "VASP 6.6.1, with our DFT code for the band gap and the permittivities, and pydefect 0.10.1 for the correction", "known_error": "This sort of defect wasn't checked systematically, but donors' levels deeper than 0.1 eV were 0.4 eV from measured ones on average, and anion vacancies' 0.2 eV."}, "notes": ["Charges from +4 to −2 were calculated, in a supercell of 48 atoms whose images lie 10.9 Å apart. There, at one mean-value k-point, away from Γ, VASP relaxed 28 defect structures with PBEsol, and then, with r²SCAN+rVV10, the best at each charge that the defect held. A relaxation stops, often at its first step in the second functional, once it is predicted to gain under 4 meV more in the first or 8 meV in the second, and that gain is counted. One that runs out of steps may have up to 50 meV left. The size correction (after Kumagai and Oba) uses a static permittivity of 9.1 to 9.6 by axis. Of two sites it is on the one that is lowest at a charge of +4, by 0.53 eV in PBEsol. Its other charges were started only there, and on another site its levels may differ.", "Only the nearest neighbours are listed, so longer bonds may be left out.", "The remaining notes are on the crystal's structure and ground state.", "The gap in r²SCAN+rVV10 is typically 20 to 30% too narrow, by our tests."], "caution": "Some of these results are doubtful; see the notes after them.", "values": {"host_band_gap_eV": 2.26, "stable_charges": [2, 1, 0, -2], "further_charges_may_be_stable": true, "transition_levels": [{"charges": "+2/+1", "above_valence_band_eV": 0.54, "below_conduction_band_eV": 1.72}, {"charges": "+1/0", "above_valence_band_eV": 0.92, "below_conduction_band_eV": 1.34}, {"charges": "0/-2", "above_valence_band_eV": 1.96, "below_conduction_band_eV": 0.3}]}, "structure": {"cell": {"a": 4.227, "c": 6.896}, "sites": [["Cd", "1a", 0, 0, 0], ["Cd", "1b", "1/3", "2/3", 0.4787], ["Se", "1a", 0, 0, 0.6162], ["S", "1b", "1/3", "2/3", 0.111]], "relaxed_in": "r²SCAN+rVV10", "starting_structure": "a calculated one from the Materials Project"}, "ground_state": {"method": "r²SCAN+rVV10", "program": "our DFT code", "energy_above_hull_meV_per_atom": 7, "magnetic_order": "none"}, "notes_on_the_results": {"notes": ["VASP then ran DD-RSH-CAM on five of the defect's structures and on the perfect cell, with the atoms held. Those are the states that were stable in r²SCAN or might become so, and the hybrid hasn't tested any other charge. The valence-band top is the perfect cell's highest level, moved by r²SCAN's step from its k-point to the true top, and the gap of 2.3 eV is DD-RSH-CAM's by our DFT code. DD-RSH-CAM's share of exact exchange falls from 100% at short range to 17% at long range, which is the inverse of the crystal's electronic permittivity, and is half way between at 0.4 Å.", "As the Fermi level rises through the gap, the defect's charge goes from +2 to +1, then 0, then −2. (+2/+1) lies 0.54 eV above the valence-band top and 1.72 eV below the conduction-band bottom. (+1/0) lies 0.92 eV above the valence-band top and 1.34 eV below the conduction-band bottom. (0/−2) lies 1.96 eV above the valence-band top and 0.30 eV below the conduction-band bottom. It takes more than one electron at once, but there the charge −1 lies 0.09 eV higher, so near that a negative U isn't shown.", "Counting from the valence-band top, the study from r²SCAN+rVV10's energies, in HSE06's gap of 1.7 eV, has (+2/+1) at 0.25 eV; (+1/0) at 0.63 eV; (0/−2) at 1.51 eV. That puts (+2/+1) 1.48 eV, (+1/0) 1.11 eV and (0/−2) 0.22 eV below HSE06's conduction-band bottom.", "At a charge of +2, it has 3 Se at 2.50 to 2.54 Å and 1 S at 2.63 Å, where Cd had 1 S at 2.54 Å and 3 Se at 2.62 Å. At a charge of +1, with one unpaired electron and 87% of the atoms' spin on two Se, it has 3 Se at 2.50 to 3.00 Å and 1 S at 2.58 Å, where Cd had 1 S at 2.54 Å and 3 Se at 2.62 Å, and lies 0.5 Å off the site. At a charge of 0, it has 1 S at 2.50 Å and 2 Se at 2.54 Å, where Cd had 1 S at 2.54 Å and 3 Se at 2.62 Å (of which 1 Se is now 3.37 Å away), and lies 1.0 Å off the site. At a charge of −2, it has 1 S at 2.30 Å, 1 Cd at 2.59 Å and 1 Se at 2.95 Å, where Cd had 1 S at 2.54 Å and 3 Se at 2.62 Å (of which 2 Se are now 3.51 Å away), and lies 1.7 Å off the site, and one S atom has moved 1.1 Å away from the defect's site.", "That near the conduction-band bottom, and at so high a charge, (0/−2) may not lie in the gap at all, given the error of the correction for the cell's size."]}, "run_times": {"this_property": ["Our DFT code, r²SCAN DFPT permittivity and Born charges with their ground state (4 atoms, 243 k-points, further k-points of its own for the field's response): 76 s on 4 vCPUs (AMD EPYC).", "Our DFT code, RPA@r²SCAN dielectric matrix at one q-point with its ground state (4 atoms, 9 k-points, 958 empty bands, 150 eV screening cutoff): 16 s on 16 vCPUs (AMD EPYC).", "Our DFT code, DD-RSH-CAM single point (4 atoms, 196 k-points): 30 s on 16 vCPUs (AMD EPYC).", "Our DFT code, r²SCAN single point, 2 runs (4 atoms): 7 s (144 k-points) and 11 s (450 k-points) on 4 vCPUs (AMD EPYC).", "Our DFT code, r²SCAN single point with band energies, 3 runs (4 atoms): from 7 s (144 k-points, bands at 3 k-points) to 11 s (240 k-points, bands at 4 k-points) on 4 vCPUs (AMD EPYC), summing to 28 s.", "Our DFT code, HSE06 single point (4 atoms, 196 k-points): 14 s on 16 vCPUs (AMD EPYC).", "Our DFT code, r²SCAN DFPT Γ-point phonons, permittivity and Born charges with their ground state (4 atoms, 243 k-points, further k-points of its own for the field's response): 39 s on 16 vCPUs (AMD EPYC).", "pydefect, finite-size charge corrections, 30 runs: 2 to 4 s each on 4 vCPUs, summing to 86 s.", "Its runs, timed or not, include those on the perfect crystal, and the semilocal search for the defect's structures."]}}